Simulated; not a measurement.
{"formula": "Sr6Zn2Bi", "space_group": "Immm", "property": "relaxed structure and formation energy", "method": {"name": "r²SCAN", "program": "dft", "known_error": "On alloys and other crystals with few anions or none in our tests, it missed measured formation enthalpies by 0.05 eV per atom and volumes by 1.5% on average. Its competing phases and elements may have used any of our builds. Put on one zero, their energies agreed within 0.13 meV per atom in nine of ten, but about one magnetic run in fifty ended in another state."}, "notes": ["A learned potential took the relaxation's first steps, and DFT finished it. No distortion of lower symmetry was looked for, except any that an order of spins or orbitals brings, so the crystal may be unstable against one.", "The hull is built from a list of measured and predicted phases of these elements, in the same method. Most of those were relaxed by a learned potential and then loosely by DFT, which in a few left the potential's cell as it was.", "Without spin–orbit coupling, which lowers free atoms of Tl, Pb, Bi and Po, the cohesive energy is too high.", "The states at the Fermi level are averaged over about 0.1 eV.", "A label such as Sr1 counts that element's sites, in the structure's order.", "The formation energy is relative to fcc Sr (ferromagnetic in r²SCAN, unlike the real metal; the moments lower that metal by about 8 meV per Sr atom), hcp Zn and rhombohedral Bi.", "Our list of phases has no other structure of this formula, so none was compared."], "caution": "Some of these results are doubtful; see the notes after them.", "values": {"formation_energy_eV_per_atom": -0.355, "energy_above_hull_meV_per_atom": null, "cohesive_energy_eV_per_atom": 2.13, "band_gap_eV": 0.0, "states_at_fermi_level_per_eV_per_atom": 0.58, "unenhanced_sommerfeld_coefficient_mJ_per_K2_per_mol_of_atoms": 1.36, "density_g_per_cm3": 4.13, "volume_Å3_per_atom": 38.64, "magnetic_order": "ferrimagnetic", "kind_of_order_is_decided_in_this_method": false, "net_moment_μB_per_formula_unit": 0.0, "formation_energy_with_spin_orbit_eV_per_atom": -0.348, "band_gap_with_spin_orbit_eV": 0.0, "states_at_fermi_level_with_spin_orbit_per_eV_per_atom": 0.58, "dimensions_of_bonding": 3, "is_polar": false, "nearest_neighbours_Å": {"Zn–Zn": 2.45, "Sr–Zn": 3.27, "Sr–Bi": 3.53}, "neighbours": {"Sr1": "2 Zn at 3.27 and 3.84 Å, 2 Bi at 3.58 and 3.67 Å and 8 Sr (2 at 4.03, 2 at 4.07 and 4 at 4.11 Å)", "Sr2": "3 Zn (1 at 3.28 and 2 at 3.31 Å), 1 Bi at 3.83 Å and 10 Sr at 3.86 to 4.30 Å", "Sr3": "3 Zn (2 at 3.41 and 1 at 3.48 Å), 1 Bi at 3.53 Å and 9 Sr at 4.03 to 4.30 Å", "Zn1": "8 Sr (2 at 3.27, 4 at 3.31 and 2 at 3.48 Å) and 1 Zn at 3.49 Å", "Zn2": "1 Zn at 2.45 Å and 8 Sr (2 at 3.28, 4 at 3.41 and 2 at 3.84 Å)", "Bi1": "8 Sr (4 at 3.67 and 4 at 3.83 Å) [4 more Sr at 4.42 Å]", "Bi2": "8 Sr (4 at 3.53 and 4 at 3.58 Å)"}, "shortest_distances_of_other_pairs_Å": {"Zn–Bi": 3.94}, "lowest_mixture_of_other_formulas": null, "energy_above_that_mixture_meV_per_atom": null}, "structure": {"cell": {"a": 10.713, "b": 11.37, "c": 11.421}, "sites": [["Sr", "8l", 0, 0.3034, 0.2448], ["Sr", "8m", 0.1915, 0, 0.1689], ["Sr", "8n", 0.2706, 0.3227, 0], ["Zn", "4g", 0, 0.1536, 0], ["Zn", "4i", 0, 0, 0.3927], ["Bi", "2b", 0, 0.5, 0.5], ["Bi", "2d", 0.5, 0, 0.5]], "relaxed_in": "r²SCAN", "before_relaxation": {"source": "a calculated one from the Alexandria database", "space_group": "Immm", "cell": {"a": 10.723, "b": 11.334, "c": 11.527}, "sites": [["Sr", "8l", 0, 0.3024, 0.245], ["Sr", "8m", 0.1942, 0, 0.1702], ["Sr", "8n", 0.272, 0.3211, 0], ["Zn", "4g", 0, 0.1542, 0], ["Zn", "4i", 0, 0, 0.39], ["Bi", "2b", 0, 0.5, 0.5], ["Bi", "2d", 0.5, 0, 0.5]]}}, "notes_on_the_results": {"notes": ["The values with spin–orbit coupling rest on a further run, with no atom moved and the spins started along c. All the others leave it out. The coupling's change in the states at the Fermi level is only rough, above all near a band's edge, since its tetrahedra aren't corrected for the bands' curvature.", "The magnetic order is undecided, since the lowest states are too close to rank with confidence. DFT often gives a metal weak moments that the real one lacks, so this one's may not be real."]}, "run_times": {"relaxation_and_ground_state": ["The learned potential PET-MAD, first guess at the structure, which DFT may not use (18 atoms): 13 s on 4 vCPUs (Intel Xeon).", "r²SCAN single point, 2 runs (18 atoms): 36 s (45 k-points, light settings) and 2.9 min (16 k-points, spin-polarised) on 4 vCPUs (Intel Xeon).", "r²SCAN single point, 2 runs (18 atoms, 45 k-points, spin-polarised, light settings): 16 to 44 s each on 16 vCPUs.", "r²SCAN relaxation, 4 runs (18 atoms): from 26 s (5×5×5 k-mesh, 3 steps) to 1.7 min (5×5×5 k-mesh, spin-polarised, 3 steps) on 16 vCPUs, summing to 4.0 min.", "r²SCAN single point with band energies (18 atoms, 5×5×5 k-mesh, bands at 70 k-points, spin-polarised): 2.8 min on 16 vCPUs (Intel Xeon).", "r²SCAN single point with density of states (18 atoms, 3×3×3 k-mesh, 6×6×6 k-mesh for the density of states, spin-polarised): 30 s on 16 vCPUs (AMD EPYC).", "r²SCAN+SOC single point with density of states (18 atoms, 3×3×3 k-mesh, 6×6×6 k-mesh for the density of states): 1.9 min on 16 vCPUs (AMD EPYC).", "Together these used 3.0 vCPU-hours."]}}